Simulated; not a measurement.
{"formula": "NiGe2", "space_group": "C2/m", "property": "plasma frequency and Fermi velocity", "method": {"name": "r²SCAN", "program": "The DFT code and BoltzTraP2 26.3.1", "known_error": "In our tests on 28 metals, its plasma frequencies missed the measured ones by 13% in the median and were mostly too high, most of all in the magnets Fe and FeSn, at 1.7 and 2.6 times the measured."}, "notes": ["BoltzTraP2 interpolated the bands from 1691 irreducible k-points. The sums over the Fermi surface are at 300 K, without spin–orbit coupling. The plasma frequency is Drude's, unscreened. All electrons are taken to have one mean free path λ, which isn't calculated. Correlations that make electrons heavier are left out."], "caution": "The crystal's structure or ground state is in some doubt; see the notes after the results.", "values": {"plasma_frequency_eV": 5.05, "rms_fermi_velocity_1e5_m_per_s": 7.03, "resistivity_times_mean_free_path_1e-16_ohm_m2": 14.9, "lowest_plasma_frequency_eV": 3.52, "highest_plasma_frequency_eV": 6.02, "resistivity_times_mean_free_path_along_best_axis_1e-16_ohm_m2": 11.1, "resistivity_times_mean_free_path_along_worst_axis_1e-16_ohm_m2": 28.8}, "structure": {"cell": {"a": 8.309, "b": 3.66, "c": 6.964, "beta": 121.78}, "sites": [["Ni", "4i", 0.1538, 0, 0.1923], ["Ge", "4i", 0.171, 0, 0.5603], ["Ge", "4i", 0.4057, 0, 0.1047]], "relaxed_in": "r²SCAN", "starting_structure": "a calculated one from the Alexandria database"}, "ground_state": {"method": "r²SCAN", "program": "dft", "energy_above_hull_meV_per_atom": 150, "magnetic_order": "none"}, "notes_on_the_results": {"notes": ["The plasma frequency is 6.02 eV along b, 5.27 at 12° from a and 3.52 at 12° from the normal to the ab plane, with a root mean square of 5.05. On their own k-mesh, these sums have 0.30 states per eV and atom at the Fermi level.", "The resistivity times λ is 11.1 × 10⁻¹⁶ Ω m² along b, 13.1 at 15° from the normal to the bc plane and 28.8 at 15° from c, with a harmonic mean of 14.9.", "The remaining notes are on the crystal's structure and ground state.", "Another structure of this formula, one built by analogy with a form of NiSi₂, in space group Fm-3m, lies 87 meV per atom below the crystal.", "Another structure of this formula, one from the Materials Project in space group Cmce, lies 61 meV per atom below the crystal."]}, "run_times": {"this_property": ["r²SCAN single point with band energies (6 atoms, 576 k-points, bands at 224 k-points): 17 s on 4 vCPUs (AMD EPYC).", "r²SCAN single point with band energies, 4 runs (6 atoms, 576 k-points): from 7 s (bands at 644 k-points) to 17 s (bands at 320 k-points) on 16 vCPUs, summing to 46 s.", "BoltzTraP2, band interpolation and Boltzmann transport, 3 runs (6 atoms, 4 bands): from 9 s (644 irreducible k-points) to 17 s (1,691 irreducible k-points) on 4 vCPUs (AMD EPYC), summing to 36 s.", "Together these used 16 vCPU-minutes."]}}